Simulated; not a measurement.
{"formula": "Na2H2P2O7·6H2O", "space_group": "C2/c", "property": "orbital make-up of the electronic states", "method": {"name": "r²SCAN+rVV10, with Löwdin's projections of the states", "program": "our DFT code", "known_error": "In our tests on 61 crystals, our DFT code and VASP agreed within 0.05 eV on a centre and 1 point on a share nine times in ten, but another choice of orbitals often changes a share by 10 to 60% of itself, and typically moves a centre by 0.1 eV, or by 0.3 for an early metal's d and 0.7 for a metal's p."}, "notes": ["Our DFT code projects the states on free atoms' orbitals, made orthogonal by Löwdin's method, and our own script averages over energy, so counts and shares are approximate.", "A shell's centre is the mean energy of the middle 80% of its filled states, over all its element's atoms, and its marks are the means around their 10% and 90% points. Its count includes its share of the bonds, so a formally empty shell has one too.", "What a shell has below the lowest energy that is counted, as in the 2s bands of N, O and F, is left out, so its count can be short.", "Energies are from the valence-band top, and states are counted down to −12 eV. A shell may have gaps between its marks, so its centre is a mean and needn't be a level. Weight in a distant band can pull a mark far out, and the centre too.", "The shares of the highest filled and the lowest empty state are means over any states that are degenerate with them. Those within 0.3 eV can differ, since a flatter band nearby can outweigh that state.", "The remaining notes are on the crystal's structure and ground state.", "The gap in r²SCAN+rVV10 is typically 20 to 30% too narrow, by our tests."], "caution": "Some of these results are doubtful; see the notes after them.", "structure": {"cell": {"a": 13.879, "b": 6.814, "c": 13.159, "beta": 117.34}, "sites": [["Na", "8f", 0.237, 0.1194, 0.2307], ["H", "8f", -0.0029, 0.0127, 0.8861], ["H", "8f", 0.0304, 0.3134, 0.6564], ["H", "8f", 0.0564, 0.1688, 0.98], ["H", "8f", 0.16, 0.1196, 0.8776], ["H", "8f", 0.1782, 0.2315, 0.5553], ["H", "8f", 0.2126, 0.3771, 0.4025], ["H", "8f", 0.217, 0.4281, 0.0674], ["P", "8f", -0.003, 0.3685, 0.3606], ["O", "4e", 0, 0.2742, 0.25], ["O", "8f", 0.0379, 0.1362, 0.8997], ["O", "8f", 0.0622, 0.215, 0.1077], ["O", "8f", 0.074, 0.4414, 0.6848], ["O", "8f", 0.1106, 0.4175, 0.4477], ["O", "8f", 0.2223, 0.1166, 0.862], ["O", "8f", 0.229, 0.1493, 0.618]], "relaxed_in": "r²SCAN+rVV10", "starting_structure": "a calculated one from the Materials Project"}, "values": {"filled_shells": {"H 1s": {"electrons_per_atom": 0.4, "centre_eV": -6.13, "lower_mark_eV": -7.4, "upper_mark_eV": -3.4}, "P 3p": {"electrons_per_atom": 1.1, "centre_eV": -5.0, "lower_mark_eV": -8.6, "upper_mark_eV": -1.8}, "O 2p": {"electrons_per_atom": 5.0, "centre_eV": -2.71, "lower_mark_eV": -6.7, "upper_mark_eV": -0.4}}, "shares_within_0.3_eV_of_the_valence_band_top_percent": {"O 2p": 98, "the rest": 1}, "shares_within_0.3_eV_of_the_conduction_band_bottom_percent": {"H 1s": 29, "O 2p": 3, "the rest": 68}, "shares_of_the_highest_filled_state_percent": {"O 2p": 99, "the rest": 1}, "shares_of_the_lowest_empty_state_percent": {"H 1s": 28, "O 2p": 2, "the rest": 70}}, "ground_state": {"method": "r²SCAN+rVV10", "program": "our DFT code", "energy_above_hull_meV_per_atom": 3, "magnetic_order": "none"}, "notes_on_the_results": {"notes": ["The rest of the states lies in shells that aren't named, such as most elements' outer s, or in no orbital, as between the atoms. At the conduction-band bottom it is so large that the named shells are a poor description. Most metals' empty p shells aren't projected on, so their neighbours' counts and shares take in part of that weight."]}, "run_times": {"this_property": ["Our DFT code, r²SCAN+rVV10 single point with density of states (62 atoms, 5×5×5 k-mesh, 10×10×10 k-mesh for the density of states): 3.7 min on 16 vCPUs (AMD EPYC)."]}}